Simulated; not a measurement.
{"formula": "K4Ce3InSe8", "space_group": "R-3m", "property": "plasma frequency and Fermi velocity", "method": {"name": "r²SCAN+rVV10", "program": "The DFT code and BoltzTraP2 26.3.1", "known_error": "In our tests on 28 metals, its plasma frequencies missed the measured ones by 13% in the median and were mostly too high, most of all in the magnets Fe and FeSn, at 1.7 and 2.6 times the measured."}, "notes": ["BoltzTraP2 interpolated the bands from 344 irreducible k-points. The sums over the Fermi surface are at 300 K, without spin–orbit coupling. The plasma frequency is Drude's, unscreened. All electrons are taken to have one mean free path λ, which isn't calculated. Correlations that make electrons heavier are left out.", "These are the figures of the magnetic order that is given, and can change much with that order.", "Where Ce's 4f states lie at the Fermi level, their correlation can make the real velocity and plasma frequency far lower.", "The remaining notes are on the crystal's structure and ground state.", "r²SCAN leaves the 4f electron of trivalent Ce at the Fermi level, which can make an insulator a metal. A partly filled 4f shell has several states in r²SCAN, and a calculation can end in one that is up to 0.1 eV per atom above the lowest.", "r²SCAN+rVV10 can give a metal moments that are too large, or that the real one lacks, and can choose the wrong order."], "caution": "The crystal's structure or ground state is in some doubt; see the notes after the results.", "structure": {"cell": {"a": 8.58, "c": 22.7}, "sites": [["K", "3a", 0, 0, 0], ["K", "9e", 0.5, 0, 0], ["Ce", "9d", 0.5, 0, 0.5], ["In", "3b", 0, 0, 0.5], ["Se", "6c", 0, 0, 0.2384], ["Se", "18h", 0.1726, 0.8274, 0.0967]], "relaxed_in": "r²SCAN+rVV10", "starting_structure": "a calculated one from the Alexandria database"}, "values": {"plasma_frequency_eV": 0.9, "rms_fermi_velocity_1e5_m_per_s": 1.5, "resistivity_times_mean_free_path_1e-16_ohm_m2": 229, "lowest_plasma_frequency_eV": 0.37, "highest_plasma_frequency_eV": 1.07, "resistivity_times_mean_free_path_along_best_axis_1e-16_ohm_m2": 163, "resistivity_times_mean_free_path_along_worst_axis_1e-16_ohm_m2": null, "spin_polarisation_of_current_percent": -2}, "ground_state": {"method": "r²SCAN+rVV10", "program": "dft", "energy_above_hull_meV_per_atom": 44, "magnetic_order": "ferromagnetic", "kind_of_order_is_decided_in_this_method": false}, "notes_on_the_results": {"notes": ["The plasma frequency is 1.07 eV in the ab plane and 0.37 along c, with a root mean square of 0.90.", "The resistivity times λ is 163 × 10⁻¹⁶ Ω m² in the ab plane and 1100 along c, with a harmonic mean of 229. A product of over 999 isn't given as a value, since it is only rough, and the k-mesh's noise can make it far too low.", "The mean plasma frequency is 0.63 eV for the majority spin and 0.64 eV for the minority spin, which add in squares. In these sums the two spins have 0.38 and 0.03 states per eV and atom, with root-mean-square velocities of 1.09 and 4.34 × 10⁵ m/s. With one relaxation time, the current's spin polarisation is 2%, in favour of the minority spin.", "The remaining notes are on the crystal's structure and ground state.", "The magnetic order is undecided, since the lowest states are too close to rank with confidence."]}, "run_times": {"this_property": ["r²SCAN+rVV10 single point with band energies, 7 runs (16 atoms, 8×8×8 k-mesh, spin-polarised): from 1.8 min (bands at 28 k-points) to 4.0 min (bands at 320 k-points) on 16 vCPUs (Intel Xeon), summing to 21 min.", "BoltzTraP2, band interpolation and Boltzmann transport, 4 runs (16 atoms, 5 bands): from 3 s (28 irreducible k-points) to 6 s (344 irreducible k-points) on 4 vCPUs (AMD EPYC), summing to 18 s.", "Together these used 5.7 vCPU-hours."]}}